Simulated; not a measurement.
{"formula": "SrZnBr4", "space_group": "I4_1/a", "property": "spin–orbit splittings at the band edges", "method": {"name": "r²SCAN with spin–orbit coupling", "program": "dft", "known_error": "In our tests on 11 semiconductors with no atom heavier than tellurium, r²SCAN's split-off energies were typically 5% under the measured ones (in Carrier and Wei, arXiv:cond-mat/0403409), while its gaps are usually too narrow, and its spin splittings have had only one test against measurement (Sakano et al., arXiv:1205.3005)."}, "notes": ["The bands, and so the gap, were made self-consistent with spin–orbit coupling, with no atom moved.", "The crystal has an inversion, which with time reversal keeps every level twofold, so no band's spins are split.", "The remaining notes are on the crystal's structure and ground state.", "The gap of a halide in r²SCAN+rVV10 is typically 25 to 35% too narrow, by our tests."], "caution": "Some of these results are doubtful; see the notes after them.", "values": {"r²SCAN_gap_without_the_coupling_eV": 4.08, "r²SCAN_gap_with_the_coupling_eV": 3.96, "valence_top_at": "Γ", "conduction_bottom_at": "Γ", "valence_spin_splitting_meV": 0, "valence_spin_splitting_coefficient_α_eV_Å": 0, "conduction_spin_splitting_meV": 0, "conduction_spin_splitting_coefficient_α_eV_Å": 0}, "structure": {"origin_choice": 2, "cell": {"a": 6.832, "c": 15.165}, "sites": [["Sr", "4a", 0, 0.25, 0.125], ["Zn", "4b", 0, 0.25, 0.625], ["Br", "16f", 0.1596, 0.0084, 0.2927]], "relaxed_in": "r²SCAN+rVV10", "starting_structure": "a calculated one, made by putting other elements into a structure from the Materials Project or the Crystallography Open Database and relaxing it with the learned potential PET-OMat"}, "ground_state": {"method": "r²SCAN+rVV10", "program": "dft", "energy_above_hull_meV_per_atom": 13, "magnetic_order": "none"}, "notes_on_the_results": {"notes": ["Without the coupling, the valence edge at Γ has three levels within 230 meV. With it, the second pair of levels there lies 61 meV lower than the first, and the third 447 meV lower. The closest fit to one threefold level has a split-off energy of 356 meV. That doesn't count as a value, since without the coupling another level lies only 277 meV beyond them, and may be among those pairs.", "Without the coupling, the conduction edge isn't a threefold level that lies clear of the other bands, so it gets no split-off energy.", "The remaining notes are on the crystal's structure and ground state.", "The crystal lies 13 meV per atom above another structure of this formula, one built by analogy with a form of BaZnCl₄, in space group Pnna."]}, "run_times": {"this_property": ["r²SCAN single point, 2 runs (12 atoms): 6 s (32 k-points) and 17 s (128 k-points) on 4 vCPUs (Intel Xeon).", "r²SCAN single point with band energies, 2 runs (12 atoms, 32 k-points): 12 s (bands at 3 k-points) and 15 s (bands at 34 k-points) on 4 vCPUs (Intel Xeon).", "r²SCAN+SOC single point with band energies (12 atoms, 32 k-points, with a search for the band edges over many further k-points): 21 s on 16 vCPUs (Intel Xeon).", "Together these used 8.9 vCPU-minutes."]}}